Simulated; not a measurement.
{"formula": "MgS2O7", "space_group": "P-1", "property": "Seebeck coefficient against doping and temperature", "of": {"carriers": "electrons"}, "method": {"name": "Boltzmann equation at a constant relaxation time, on r²SCAN's bands with spin–orbit coupling", "program": "The DFT code and BoltzTraP2 26.3.1", "known_error": "In our only tests with gaps over 1 eV in r²SCAN, on three oxides and TiCoSb, whose gaps reach 2.2 eV, it fell short of all 14 measured coefficients, typically by a third. Our checks add no k-points between the lines that a note describes, so a value can occasionally be off by several times what they show, above all where many bands cross near an edge, as in a supercell."}, "notes": ["Each mass is that of one parabolic band with as many electrons and the same conductivity or Seebeck coefficient.", "The values without an axis are for grains of all orientations side by side. In so low a symmetry the axes are the conductivity's principal ones, which are found anew at each doping and temperature.", "While one sign of carrier conducts, the coefficient depends on how the relaxation time changes with energy, and not on its length. The second set of values has scattering in proportion to the density of states, which in doped crystals missed measurements by more, nearly always falling short, and sometimes had the wrong sign.", "The highest power factor is sought among the dopings of 10¹⁷ to 10²¹ per cm³ that give the coefficient the carriers' own sign, and leave the Fermi level within 0.5 eV of the gap.", "Doping only moves the Fermi level in the static crystal's bands, which is crude at 10²¹ per cm³. Phonon drag and polarons are left out, and whether the crystal can be so doped or so heated isn't calculated.", "The remaining notes are on the crystal's structure and ground state.", "The gap in r²SCAN is typically 20 to 30% too narrow, by our tests."], "values": {"net_doping_per_cm3": [1e+18, 1e+19, 1e+20, 1e+21], "seebeck_coefficient_microvolt_per_K": {"300 K": [-434, -241, -85, -20], "600 K": [-525, -328, -148, -38], "900 K": [-578, -381, -193, -55]}, "seebeck_coefficient_with_scattering_by_density_of_states_microvolt_per_K": {"300 K": [-389, -198, -56, -4], "600 K": [-476, -280, -106, -5], "900 K": [-526, -329, -144, -9]}, "seebeck_coefficient_by_axis_microvolt_per_K": {"best conducting": {"300 K": [-435, -242, -86, -24], "600 K": [-527, -331, -150, -46], "900 K": [-582, -385, -198, -67]}, "second": {"300 K": [-434, -241, -84, -19], "600 K": [-524, -328, -147, -32], "900 K": [-576, -379, -191, -45]}, "third": {"300 K": [-433, -240, -84, -16], "600 K": [-523, -326, -145, -31], "900 K": [-574, -377, -188, -43]}}, "conductivity_over_relaxation_time_1e18_per_ohm_m_s": {"300 K": [0.044, 0.44, 4.2, 32], "600 K": [0.043, 0.42, 4.1, 32], "900 K": [0.041, 0.41, 3.9, 30]}, "conductivity_over_relaxation_time_by_axis_1e18_per_ohm_m_s": {"best conducting": {"300 K": [0.055, 0.55, 5.4, 45], "600 K": [0.054, 0.54, 5.2, 44], "900 K": [0.052, 0.52, 5.1, 43]}, "second": {"300 K": [0.04, 0.39, 3.8, 28], "600 K": [0.038, 0.38, 3.6, 27], "900 K": [0.036, 0.36, 3.5, 25]}, "third": {"300 K": [0.038, 0.38, 3.6, 24], "600 K": [0.036, 0.36, 3.4, 24], "900 K": [0.034, 0.34, 3.3, 22]}}, "fermi_level_above_the_conduction_band_bottom_eV": {"300 K": [-0.07, 0.0, 0.12, 0.49], "600 K": [-0.19, -0.06, 0.1, 0.48], "900 K": [-0.33, -0.15, 0.06, 0.47]}, "conductivity_mass_in_electron_masses": {"300 K": [0.64, 0.64, 0.66, 0.87], "600 K": [0.66, 0.66, 0.68, 0.89], "900 K": [0.69, 0.69, 0.71, 0.94]}, "seebeck_mass_in_electron_masses": {"300 K": [0.63, 0.63, 0.64, 0.68], "600 K": [0.64, 0.64, 0.64, 0.64], "900 K": [0.64, 0.64, 0.65, 0.62]}, "highest_power_factor_over_relaxation_time_1e10_W_per_m_K2_s": {"300 K": 3.3, "600 K": 9.0, "900 K": 16}, "doping_at_that_power_factor_per_cm3": {"300 K": 4e+19, "600 K": 1e+20, "900 K": 2e+20}, "seebeck_coefficient_at_that_power_factor_microvolt_per_K": {"300 K": -136, "600 K": -138, "900 K": -143}, "gap_of_these_bands_eV": 6.62}, "structure": {"cell": {"a": 4.912, "b": 6.978, "c": 8.241, "alpha": 92.39, "beta": 94.72, "gamma": 105.92}, "sites": [["Mg", "1a", 0, 0, 0], ["Mg", "1h", 0.5, 0.5, 0.5], ["S", "2i", 0.0032, 0.6427, 0.2661], ["S", "2i", 0.3689, 0.7506, 0.811], ["O", "2i", 0.0885, 0.8072, 0.1643], ["O", "2i", 0.1597, 0.3208, 0.6034], ["O", "2i", 0.159, 0.8596, 0.8199], ["O", "2i", 0.2175, 0.5245, 0.8624], ["O", "2i", 0.2308, 0.5571, 0.3155], ["O", "2i", 0.3969, 0.1894, 0.0633], ["O", "2i", 0.4464, 0.7294, 0.6469]], "relaxed_in": "r²SCAN", "starting_structure": "a calculated one from the Materials Project"}, "ground_state": {"method": "r²SCAN", "program": "dft", "energy_above_hull_meV_per_atom": 0, "magnetic_order": "none"}, "notes_on_the_results": {"notes": ["The bands have a gap of 6.62 eV, against a gap of 6.62 eV without spin–orbit coupling.", "Within 0.3 eV of their bottom, the conduction bands have minima at Γ (one valley).", "The sums count the calculated bands' states within 1.2 eV of the band edges, with BoltzTraP2's limit on the Fermi function's argument (fd._FD_XMAX) set to 60. For the second set, our script finds the mean squared velocity at each energy in bins of 0.005 meV, on up to eight randomly shifted k-meshes.", "BoltzTraP2 interpolated the bands from 690 k-points that symmetry leaves distinct, and misses further points near the edges by about 1 meV. The crystal's lattice planes lie up to 8.2 Å apart, so each k-point near a band edge was put on a line of 16 across the zone, at right angles to those planes. As a check, the sums were repeated with lines of half as many, and with a Fourier series that is smoother from one line to the next, each time with other random shifts. That changes the given tables of Seebeck coefficients and conductivities by 2% or less, with a coefficient's size taken as at least 86 μV/K and at most 500."]}, "run_times": {"this_property": ["r²SCAN+SOC single point with band energies, 5 runs (20 atoms, 40 k-points): from 23 s (bands at 43 k-points) to 2.9 min (bands at 247 k-points) on 16 vCPUs, summing to 7.3 min.", "BoltzTraP2, band interpolation and Boltzmann transport, 3 runs (20 atoms, 12 bands): from 31 s to 34 s (both of those: 690 irreducible k-points) on 4 vCPUs (AMD EPYC), summing to 98 s.", "BoltzTraP2, band interpolation and search for valleys (20 atoms, 12 bands, 202 irreducible k-points): 5 s on 4 vCPUs (AMD EPYC).", "Together these used 2.1 vCPU-hours."]}}